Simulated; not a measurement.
{"formula": "CaLa2Ag3", "space_group": "P4/mmm", "property": "surface energy and work function", "of": {"face": "(1 0 0)", "terminations": ["CaLa2, with 3 Ag at 1.88 Å beneath it as cut", "3 Ag, with CaLa2 at 1.88 Å beneath it as cut"]}, "method": {"name": "r²SCAN on a slab", "program": "dft", "known_error": "In our r²SCAN tests, work functions were 0.2 eV too low on average and up to 0.7 (37 faces of 16 crystals), and five elements' mean surface energies within 21% of measurement; compounds' are untested."}, "notes": ["The surface stress is rough: in our test on one face of a metal, it went from 0.8 to 1.9 N/m with the mesh and the thickness.", "The slab's two sides differ, so its energy and stress are their means, and any pair of numbers is in the order of the terminations.", "The slab is bare and stoichiometric. A learned potential (PET-OMat) chose its cut and starting positions, from which r²SCAN relaxed it, with its middle held. A reconstruction may have been missed, and no other thickness was tried."], "structure": {"cell": {"a": 3.749, "c": 11.471}, "sites": [["Ca", "1a", 0, 0, 0], ["La", "2g", 0, 0, 0.3279], ["Ag", "1d", 0.5, 0.5, 0.5], ["Ag", "2h", 0.5, 0.5, 0.1619]], "relaxed_in": "r²SCAN", "starting_structure": "a calculated one from the Alexandria database", "slab": {"atoms": 24, "thickness_A": 15.0, "surface_cell": {"a": 3.75, "b": 11.47, "gamma": 90.0}}}, "values": {"mean_surface_energy_J_per_m2": 0.95, "work_function_eV": [2.97, 3.95], "mean_tensile_surface_stress_averaged_over_directions_N_per_m": 0.5, "outer_atoms_move_out_from_slab_middle_A": [{"Ca": -0.14, "La": -0.11}, {"Ag": {"least": -0.22, "greatest": -0.09}}]}, "ground_state": {"method": "r²SCAN", "program": "dft", "energy_above_hull_meV_per_atom": 23, "magnetic_order": "none"}, "notes_on_the_results": {"notes": ["The cut breaks 18.6 La–Ag (3.26 to 3.30 Å), 9.3 Ca–Ag (3.24 Å), 7.0 Ag–Ag (3.75 Å), 4.7 La–La (3.75 Å) and 2.3 Ca–Ca (3.75 Å) bonds per nm², for the two new faces together.", "Another cut of this face gives 0.93 J/m²."]}, "run_times": {"this_property": ["The learned potential PET-OMat, first guess at the structure, which DFT may not use (6 atoms): 9 s on 4 vCPUs (AMD EPYC).", "The learned potential PET-OMat, screening and relaxations of candidate slabs, 3 runs (at most 112 atoms): from 22 s (1 face) to 3.7 min (14 faces) on 16 vCPUs (AMD EPYC), summing to 5.2 min.", "r²SCAN relaxation in a fixed cell, 4 runs (cell with vacuum): from 26 s (12 atoms, 49 k-points, 4 steps) to 6.2 min (48 atoms, 20 k-points, 6 steps) on 16 vCPUs (Intel Xeon), summing to 10 min.", "r²SCAN relaxation in a fixed cell (6 atoms, 100 k-points, cell with vacuum, 4 steps): 47 s on 4 vCPUs (AMD EPYC).", "r²SCAN single point, 5 runs: from 29 s (12 atoms, 726 k-points) to 4.3 min (48 atoms, 45 k-points, cell with vacuum) on 16 vCPUs (Intel Xeon), summing to 9.6 min.", "r²SCAN single point, 5 runs: from 42 s (6 atoms, 225 k-points, cell with vacuum) to 86 s (6 atoms, 1,500 k-points) on 4 vCPUs, summing to 5.0 min.", "Together these used 7.1 vCPU-hours.", "These runs were for 5 cuts of its faces together."]}}